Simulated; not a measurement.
{"film": "amorphous InGaZnO₄ (cooled at 270 K/ps)", "defect": "one added H", "method": "Plane-wave PAW DFT in VASP 6.6.1, with the potentials In_d, Ga_d_GW, Zn, O and H, at 450 eV, in a periodic amorphous cell of about 72 metal atoms, made self-consistent at the one k-point (¼, ¼, ¼). Each run begins with a rough one in PBEsol, which in a charged cell gives a BRMIX warning, as it starts from neutral atoms. Every run is a single point at a structure that r²SCAN relaxed in our DFT code, in a cell that a learned potential had quenched. A defect's structure is a minimum from a search about one site. It needn't be the lowest there, nor its charge the stable one. The cell has one defect for about 100 O, and a uniform background cancels any charge. Its O are matched to the perfect film's by the least movement, which also names any vacant site, and a distance from the defect is from the nearest of that site and its H. r²SCAN and LAK are meta-GGAs, and HSE06 is a screened hybrid. A shift is a core electron's binding energy, as XPS sees it, less its element's mean in the perfect cell. An initial-state shift has no hole, and is that of the depth of r²SCAN's 1s level, for the metals too. A shift with the hole comes from the cost in total energy of taking an electron from one atom's O 1s, In 3d, Ga 2p or Zn 2p shell and out of the cell, while the valence electrons relax, without spin, and the atoms and the other core electrons are held. That cost less the 1s level's depth is set against its mean over eight O, or two atoms of that metal, drawn at random from the perfect cell, and the difference is added to the initial-state shift. A defect's cell is aligned with the perfect one on the levels of the half of the atoms that lie furthest from the defect. The atoms described are any hydroxyl's O, the nearest metal to any H on metal and, where electrons are trapped, the nearby metal or pair of metals whose spheres gain most s electrons in r²SCAN. Beside an H, those must also match the metals that hold the electrons in our DFT code. If that leaves no O or no metal, the most changed one is added, which is that within 4 Å whose 1s level the defect moves most, up or down. In, Ga and Zn count as bonded to O within 2.65, 2.35 and 2.5 Å, and to H within 2.45, 2.2 and 2.25, and H to O within 1.3.", "film's_making": "The film is modelled by 8 cubic, periodic and stoichiometric cells of 168 atoms, with no surface and no hydrogen of their own. A learned potential cooled each from a melt, at 270 K/ps from 1,900 to 700 K, at no pressure. r²SCAN relaxed the cells to zero pressure, though a cube keeps a shear stress of about 1 GPa, and aged them: it put a vacancy (neutral, and +2) or a proton at each O, or a hydride beside each metal atom, relaxed, undid that and relaxed again, and kept any form that was over 0.04 eV lower with no O–O or metal–metal bond. A wider search can still find lower ones. A sputtered or ALD film isn't made so, and its structure may differ.", "known_errors": "An initial-state shift can have the wrong sign beside a defect: in our first 450 or so defects, r²SCAN's hole added 0.4 to 1.0 eV at a hydroxyl, and took 0.3 to 1.0 eV from a metal with trapped electrons, 0.2 ± 0.1 from a hydride's metal and 0.1 ± 0.2 from an O beside a vacancy. Beside a charged defect that was alone, with no free carriers, the shifts would be roughly 0.2 eV higher for each positive charge and lower for each negative one, which can be 100% of them, and that isn't added. The few drawn atoms leave the zero of the shifts with a hole unsure by about 0.04 eV, or 8% of a shift of 0.5 eV. In five defects' cells, a cutoff of 600 eV or four k-points moved r²SCAN's shifts by at most 0.01 eV, or 2% of their mean size. Between gases, such shifts were within about 5% of those of PySCF with all electrons, though each metal had only two or three gases. No larger cell was tried, and no second code has repeated a film.", "lab_check": "Against hydroxyls' measured O 1s shifts in eight crystalline hydroxides and oxyhydroxides, r²SCAN's were 14% (0.16 eV) off on average, mostly too small, which passes our bar of 25%. LAK's and HSE06's were 12% off. In amorphous InGaZnO₄, ZnGa₂O₄ and ZnAl₂O₄, seven separations of O 1s from a metal's line, less the same in that metal's own oxide, were 92% (0.23 eV) off in r²SCAN, which misses that bar, though the sources themselves scatter by 0.1 to 0.3 eV. The shifts of metal–metal bonds in GaSe and InSe had the right sign and were 33% too small, but are too few for a test. No shift at a vacancy or a hydride was checked.", "series": "XPS shifts: added H atoms in amorphous InGaZnO₄ (cooled at 270 K/ps)", "cell": {"name": "cell 3, site 101", "atoms_with_no_defect": "In24 Ga24 Zn24 O96", "side_Å": 13.01, "film's_density_g/cm³": 5.75}, "charge": "−1", "hydrogen_is": "H on metal", "atoms_within_4_Å_of_the_defect_or_described_below,_by_their_numbers_in_this_cell,_xyz_in_Å": "H 168: 0.00 0.00 0.00; Ga 38: -1.35 0.81 0.03; Ga 46: 0.10 -1.97 1.14; O 101: 1.65 -1.69 0.18; In 19: 2.49 0.07 -0.51; O 100: -0.79 2.55 -0.20; O 161: 0.05 -0.77 2.57; O 103: -2.35 0.10 -1.40; O 125: -1.39 -2.42 0.22; O 107: 2.29 1.19 1.26; O 92: -2.39 0.64 1.52; Ga 35: 1.10 0.82 2.63; O 117: 1.87 1.34 -2.01; Ga 34: -2.57 -1.72 -0.99; In 0: 0.59 3.04 -1.81; O 86: 0.04 2.37 2.79", "about_this_form": ["This form came from a search for H on metal, which usually isn't the lowest at this charge: in r²SCAN a hydroxyl beside a metal–metal bond is often lower."], "atoms": [{"line": "O 1s of atom 92", "is": "the most changed O within 4 Å", "neighbours_(and_how_many_O_each_metal_has)": "Ga at 1.82 Å (3 O), Zn at 1.95 Å (4 O), In at 2.18 Å (6 O)", "from_the_defect_Å": 2.9, "in_the_perfect_film": "Ga at 1.80 Å (4 O), Zn at 1.94 Å (4 O), In at 2.15 Å (5 O)", "moved_from_there_Å": 0.23, "initial-state_shift_in_r²SCAN_eV": -0.27, "of_which_the_change_from_the_perfect_film_eV": -0.56, "shift_with_the_hole_eV": {"r²SCAN": -0.21, "LAK": -0.2, "HSE06": -0.22}}, {"line": "Ga 2p of atom 38", "is": "the nearest metal to an H on metal", "neighbours": "O at 1.82, 1.85 and 1.88 Å; H at 1.57 Å; nearest metal Ga at 2.98 Å", "from_the_defect_Å": 1.57, "in_the_perfect_film": "O at 1.80, 1.82, 1.84 and 1.94 Å; nearest metal In at 2.99 Å", "moved_from_there_Å": 0.98, "initial-state_shift_in_r²SCAN_eV": 0.06, "of_which_the_change_from_the_perfect_film_eV": -0.37, "shift_with_the_hole_eV": {"r²SCAN": -0.12, "LAK": -0.12, "HSE06": -0.14}}], "other_atoms_within_4_Å": {"columns": "the atom (and its neighbours), its distance from the defect in Å, its initial-state shift in r²SCAN, and the change in that from the perfect film, in eV", "rows": ["Ga 46 (4 O) 2.28 0.41 0.10", "O 101 (In2Ga) 2.37 0.02 0.07", "In 19 (4 O, was 5 O) 2.54 0.22 0.48", "O 100 (In3Ga) 2.68 0.19 -0.04", "O 161 (Ga3) 2.68 0.87 -0.04", "O 103 (InGa2) 2.74 0.41 -0.51", "O 125 (Ga2Zn) 2.79 -0.01 -0.12", "O 107 (InGa2) 2.87 0.35 0.23", "Ga 35 (4 O) 2.97 0.74 0.08", "O 117 (In2Zn) 3.05 -0.12 0.26", "Ga 34 (4 O) 3.24 -0.01 -0.28", "In 0 (6 O) 3.59 -0.07 0.05", "O 86 (In3Ga) 3.66 0.90 -0.10"]}, "initial-state_shifts_in_r²SCAN_of_the_cell's_96_O": {"mean_change_from_the_perfect_film_of_the_9_within_4_Å_eV": -0.09, "greatest_eV": {"here": 0.9, "at_the_same_sites_in_the_perfect_film": 1.0}, "number_over_+0.8_eV": {"here": 3, "at_the_same_sites_in_the_perfect_film": 6}}, "rough_addition_to_the_shifts_beside_the_defect_if_it_were_alone,_with_no_background_or_free_carriers,_as_a_point_charge_in_the_film's_calculated_static_permittivity_eV": -0.21, "mean_seconds_for_one_hole_on_16_vCPUs,_with_the_last_two_starting_from_r²SCAN's_orbitals": {"the start in PBEsol": 211, "r²SCAN": 302, "LAK": 362, "HSE06": 2174}, "run_times": ["r²SCAN ground state, with core levels and field gradients, in VASP, 2 runs (168 to 169 atoms): 602 to 626 s each on 16 vCPUs (AMD EPYC, Intel Xeon).", "single points with a core hole in r²SCAN, then LAK, then HSE06, in VASP, 2 runs (169 atoms): 3,001 to 3,098 s each on 16 vCPUs (AMD EPYC, Intel Xeon).", "LAK ground state, with core levels and field gradients, in VASP (169 atoms): 960 s on 16 vCPUs (Intel Xeon).", "HSE06 ground state, with core levels and field gradients, in VASP (169 atoms): 2,228 s on 16 vCPUs (Intel Xeon)."]}